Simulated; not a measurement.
{"formula": "MoFeP", "space_group": "Pnma", "property": "plasma frequency and Fermi velocity", "method": {"name": "r²SCAN", "program": "The DFT code and BoltzTraP2 26.3.1", "known_error": "In our tests on 28 metals, its plasma frequencies missed the measured ones by 13% in the median and were mostly too high, most of all in the magnets Fe and FeSn, at 1.7 and 2.6 times the measured."}, "notes": ["BoltzTraP2 interpolated the bands from 1055 irreducible k-points. The sums over the Fermi surface are at 300 K, without spin–orbit coupling. The plasma frequency is Drude's, unscreened. All electrons are taken to have one mean free path λ, which isn't calculated. Correlations that make electrons heavier are left out.", "These are the figures of the magnetic order that is given, and can change much with that order.", "The remaining notes are on the crystal's structure and ground state.", "r²SCAN puts the magnetic metals Cr, Fe and Co too low in energy beside many of their compounds, so one that has been made can seem unstable, most of all where that element is among its competing phases.", "r²SCAN can give a metal moments that are too large, or that the real one lacks, and can choose the wrong order."], "caution": "The crystal's structure or ground state is in some doubt; see the notes after the results.", "structure": {"cell": {"a": 5.893, "b": 3.638, "c": 6.682}, "sites": [["Mo", "4c", 0.027, 0.25, 0.1727], ["Fe", "4c", 0.14, 0.25, 0.5629], ["P", "4c", 0.2719, 0.25, 0.88]], "relaxed_in": "r²SCAN", "starting_structure": "a calculated one from the Materials Project"}, "values": {"plasma_frequency_eV": 1.45, "rms_fermi_velocity_1e5_m_per_s": 1.66, "resistivity_times_mean_free_path_1e-16_ohm_m2": 43.3, "lowest_plasma_frequency_eV": 1.35, "highest_plasma_frequency_eV": 1.56, "resistivity_times_mean_free_path_along_best_axis_1e-16_ohm_m2": 40.3, "resistivity_times_mean_free_path_along_worst_axis_1e-16_ohm_m2": 45.9}, "ground_state": {"method": "r²SCAN", "program": "dft", "energy_above_hull_meV_per_atom": 16, "magnetic_order": "antiferromagnetic", "kind_of_order_is_decided_in_this_method": false}, "notes_on_the_results": {"notes": ["The plasma frequency is 1.56 eV along c, 1.42 along b and 1.35 along a, with a root mean square of 1.45.", "The resistivity times λ is 40.3 × 10⁻¹⁶ Ω m² along b, 44.1 along a and 45.9 along c, with a harmonic mean of 43.3.", "The remaining notes are on the crystal's structure and ground state.", "Learned potentials relaxed some other structures of this formula and put them higher, and DFT didn't calculate them, so one may still be lower.", "The magnetic order is undecided, since the lowest states are too close to rank with confidence."]}, "run_times": {"this_property": ["r²SCAN single point with band energies, 6 runs (12 atoms, 600 k-points, spin-polarised): from 62 s (bands at 155 k-points) to 1.8 min (bands at 402 k-points) on 16 vCPUs (AMD EPYC), summing to 7.5 min.", "BoltzTraP2, band interpolation and Boltzmann transport, 3 runs (12 atoms): from 5 s (10 bands, 155 irreducible k-points) to 7 s (10 bands, 1,055 irreducible k-points) on 4 vCPUs (AMD EPYC), summing to 17 s.", "Together these used 2.0 vCPU-hours."]}}